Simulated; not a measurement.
{"formula": "BaAg2SnSb2", "space_group": "P-3m1", "property": "optical response and colour of a metal", "method": {"name": "r²SCAN+rVV10", "program": "dft", "known_error": "In our tests on 21 metals, its reflectance near 633 nm missed the measured one by 4 percentage points in the median, but by 19 to 28 in copper, TiN and AuAl₂, and in an earlier test by 38 in VN."}, "notes": ["The spectrum is that of independent particles, without local fields or spin–orbit coupling. The free electrons' damping isn't calculated, but taken as 0.1 eV. The transitions between bands are smeared by 0.1 eV, and their lifetimes, which would smooth peaks and dips, are left out.", "A reflectance is a flat surface's at normal incidence, and the colour is that of its mirror reflection in daylight. They and ε are means over polarisations. The film is free-standing and has that mean ε, and the sunlight is AM1.5G. The sphere is far smaller than the wavelength, and a value for a range is a mean over photon energy.", "r²SCAN+rVV10 puts the filled d bands of Ag too high, so any transitions from them begin too low, in a true metal by some tenths of an eV."], "caution": "Some of these results are doubtful; see the notes after them.", "values": {"unscreened_plasma_energy_of_free_electrons_eV": null, "polarisation_of_plasmon_and_onset": "none, as they are those of the mean ε", "lowest_plasmon_eV": null, "interband_onset_eV": null, "reflectance_percent": {"450 nm": 59, "550 nm": 59, "633 nm": 60, "650 nm": 60}, "permittivity_at_633_nm": {"ε1": 2.9, "ε2": 30}, "interband_ε2": {"0.5 eV": 16, "0.75 eV": 20, "1 eV": 21, "1.25 eV": 30, "1.5 eV": 43, "2 eV": 30, "3 eV": 14, "5 eV": 5.3}, "colour_CIELAB": {"L*": 81, "a*": 1, "b*": 1, "C*": 1}, "sunlight_absorbed_by_an_opaque_piece_percent": 43, "daylight_through_a_10_nm_film_percent": 16, "width_of_hyperbolic_range_eV": 0.0, "absorption_of_a_small_sphere_in_water_um2_per_um3": {"400 to 700 nm": 12, "700 to 1350 nm": 2.5}, "mean_interband_ε2_from_800_to_2500_nm": 26}, "structure": {"cell": {"a": 4.854, "c": 8.106}, "sites": [["Ba", "1a", 0, 0, 0], ["Ag", "2d", "1/3", "2/3", 0.3188], ["Sn", "1b", 0, 0, 0.5], ["Sb", "2d", "1/3", "2/3", 0.7364]], "relaxed_in": "r²SCAN+rVV10", "starting_structure": "a calculated one from the Open Quantum Materials Database"}, "ground_state": {"method": "r²SCAN+rVV10", "program": "dft", "energy_above_hull_meV_per_atom": 95, "magnetic_order": "none"}, "notes_on_the_results": {"notes": ["In this method it is a semimetal, whose few free carriers depend on how the Fermi level is smeared. Their plasma energy comes out about 1.2 eV (1.3 across c and 1.0 along c), which is too rough to count as a value, and the plasmon gets none either.", "Up to 8 eV, the mean ε₂ of the transitions between bands has a local peak of 43 at 1.5 eV. It is already over 1 at 0.3 eV, the lowest energy that is looked at, so no onset is given.", "At 633 nm, by axis, ε is −3.4 + 32i across c and 15 + 27i along c. Depending on the polarisation, it reflects 63% across c and 54% along c, a contrast of 9 points.", "The absorption of a small sphere of it in water has no strong, clear peak between 0.5 and 5 eV, but rises to 101 μm² per μm³ by 5 eV. The sphere's plasmon needs ε₁ near −3.5 and a small ε₂.", "From 1.71 eV to 2.82 eV, ε₁ is negative for one polarisation and positive for another, and that is the widest of several such stretches. But to count as hyperbolic it has to be larger in size than ε₂ in both, and no such range is 0.05 eV wide. Within that stretch it comes nearest at 2.44 eV, where ε is −6.0 + 24i across c and 2.6 + 19i along c.", "The remaining notes are on the crystal's structure and ground state.", "The crystal's relaxation began in space group P3m1 with 6 atoms in the primitive cell, and ended within 0.03 Å of the higher symmetry of space group P-3m1."]}, "run_times": {"this_property": ["r²SCAN+rVV10 single point with independent-particle optics (6 atoms, 450 k-points, 98 bands, k·p interpolation between the k-points): 2.1 min on 4 vCPUs (Intel Xeon)."]}}